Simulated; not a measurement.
{"formula": "La6CrGe2S14", "space_group": "P1", "property": "a calculation that gave no result", "of": {"calculation": "the dielectric response"}, "method": {"name": "the dielectric response, for the crystal as relaxed in r²SCAN", "program": "dft"}, "notes": ["Perturbation theory here doesn't take r²SCAN with spin. So this calculation moves atoms for the vibrations and the Born charges, and takes the electronic permittivity from HSE06, or failing that from PBEsol. It also repeats the whole in PBEsol, for comparison.", "The remaining notes are on the crystal's structure and ground state.", "r²SCAN can choose the wrong magnetic order, or give one to a crystal that really has none."], "caution": "The crystal's structure or ground state is in some doubt; see the notes after the results.", "structure": {"cell": {"a": 5.85, "b": 10.272, "c": 10.402, "alpha": 119.22, "beta": 90.44, "gamma": 90.03}, "sites": [["La", "1a", 0, 0, 0], ["La", "1a", 0.0014, 0.4138, 0.512], ["La", "1a", 0.0048, 0.8901, 0.409], ["La", "1a", 0.4951, 0.123, 0.7645], ["La", "1a", 0.4971, 0.6466, 0.8694], ["La", "1a", 0.5004, 0.5331, 0.2759], ["Cr", "1a", 0.7343, 0.7674, 0.6369], ["Ge", "1a", 0.0792, 0.4373, 0.9708], ["Ge", "1a", 0.587, 0.0988, 0.3058], ["S", "1a", 0.2143, 0.1021, 0.3088], ["S", "1a", 0.2259, 0.3582, 0.7474], ["S", "1a", 0.2292, 0.2863, 0.0451], ["S", "1a", 0.2288, 0.6631, 0.1139], ["S", "1a", 0.4853, 0.937, 0.8973], ["S", "1a", 0.5051, 0.8471, 0.4843], ["S", "1a", 0.5072, 0.5332, 0.5561], ["S", "1a", 0.707, 0.4335, 0.968], ["S", "1a", 0.7331, 0.8731, 0.1637], ["S", "1a", 0.7343, 0.2473, 0.2279], ["S", "1a", 0.7352, 0.1791, 0.5296], ["S", "1a", 0.963, 0.0017, 0.7235], ["S", "1a", 0.9635, 0.6853, 0.7889], ["S", "1a", 0.9833, 0.6, 0.3789]], "relaxed_in": "r²SCAN", "starting_structure": "a calculated one from the Materials Project"}, "ground_state": {"method": "r²SCAN", "program": "dft", "energy_above_hull_meV_per_atom": 0, "magnetic_order": "antiferromagnetic"}, "notes_on_the_results": {"notes": ["It was stopped before it finished.", "The remaining notes are on the crystal's structure and ground state.", "The crystal's relaxation began in space group P3 with 23 atoms in the primitive cell, and didn't keep that symmetry.", "Without a U, the gap in r²SCAN of a compound with moments on an open d shell can be several times too narrow."]}, "run_times": {"this_calculation": ["r²SCAN finite-difference Γ-point phonons with their ground state, unfinished (46 atoms, 48 k-points, spin-polarised): 19 h on 16 vCPUs (Intel Xeon)."]}}